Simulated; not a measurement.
{"formula": "ScAg2", "space_group": "I4/mmm", "property": "Bader charges", "method": {"name": "r²SCAN, with Bader's analysis of the density", "program": "our DFT code", "known_error": "In our tests on over 100 crystals, our DFT code's and VASP's mean charges of an element differed by 0.01 e in the median, and by about 0.3 e at most, in perchlorates, where our DFT code's match a calculation with all the electrons."}, "notes": ["A Bader charge is not an oxidation state: in a salt it's usually smaller, and in an alloy it also counts how the atoms share the space.", "Our own script averages the atoms' charges, and gives any maximum of the density on a bond between two like atoms of a non-metal or metalloid to those atoms.", "Electrons between the atoms, as in an electride, count as an atom's unless the density has a maximum there."], "structure": {"cell": {"a": 3.535, "c": 8.911}, "sites": [["Sc", "2a", 0, 0, 0], ["Ag", "4e", 0, 0, 0.3331]], "relaxed_in": "r²SCAN", "starting_structure": "a calculated one from the Materials Project"}, "values": {"mean_charges_e": {"Sc": 1.59, "Ag": -0.79}, "mean_basin_volumes_Å3": {"Sc": 11.4, "Ag": 22.1}}, "ground_state": {"method": "r²SCAN", "program": "our DFT code", "energy_above_hull_meV_per_atom": 0, "magnetic_order": "none"}, "run_times": {"this_property": ["Our DFT code, r²SCAN single point with Bader charges (3 atoms, 4,000 k-points): 7 s on 4 vCPUs (AMD EPYC)."]}}